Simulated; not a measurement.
{"formula": "CaSn5Cl12", "space_group": "C2/m", "property": "Bader charges", "method": {"name": "r²SCAN+rVV10, with Bader's analysis of the density", "program": "our DFT code", "known_error": "In our tests on over 100 crystals, our DFT code's and VASP's mean charges of an element differed by 0.01 e in the median, and by about 0.3 e at most, in perchlorates, where our DFT code's match a calculation with all the electrons."}, "notes": ["A Bader charge is not an oxidation state: in a salt it's usually smaller, and in an alloy it also counts how the atoms share the space.", "Our own script averages the atoms' charges, and gives any maximum of the density on a bond between two like atoms of a non-metal or metalloid to those atoms.", "The values leave out spin–orbit coupling.", "The remaining notes are on the crystal's structure and ground state.", "The gap of a halide in r²SCAN+rVV10 is typically 25 to 35% too narrow, by our tests."], "values": {"mean_charges_e": {"Ca": 1.6, "Sn": 1.35, "Cl": -0.69}, "mean_basin_volumes_Å3": {"Ca": 13.3, "Sn": 22.7, "Cl": 32.4}}, "structure": {"cell": {"a": 7.344, "b": 12.721, "c": 11.434, "beta": 102.37}, "sites": [["Ca", "2a", 0, 0, 0], ["Sn", "2d", 0, 0.5, 0.5], ["Sn", "4g", 0, 0.3333, 0], ["Sn", "4h", 0, 0.1672, 0.5], ["Cl", "4i", 0.122, 0, 0.3698], ["Cl", "4i", 0.2801, 0, 0.8746], ["Cl", "8j", 0.2029, 0.1608, 0.1257], ["Cl", "8j", 0.1229, 0.334, 0.3667]], "relaxed_in": "r²SCAN+rVV10", "starting_structure": "a calculated one from the Alexandria database"}, "ground_state": {"method": "r²SCAN+rVV10", "program": "our DFT code", "energy_above_hull_meV_per_atom": 84, "magnetic_order": "none"}, "run_times": {"this_property": ["Our DFT code, r²SCAN+rVV10 single point with Bader charges (18 atoms, 75 k-points): 18 s on 16 vCPUs (Intel Xeon)."]}}